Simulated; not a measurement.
{"formula": "Ta3Mn4Al", "space_group": "P4/mmm", "property": "electric field gradients and quadrupole couplings", "method": {"name": "r²SCAN", "program": "dft", "known_error": "In our tests on 74 crystals, none a known magnet or with a U, 83 quadrupole couplings lay typically 10% from the measured ones, but small ones can be far off, and in four salts with nearly degenerate d orbitals Fe's Mössbauer splittings were mostly 1.6 to 3 times too large."}, "notes": ["The gradients are for atoms at rest. Vzz is the tensor's principal value of largest size. A coupling is the size of eQVzz/h, for the isotope's tabulated quadrupole moment Q (Stone, IAEA, INDC(NDS)-0833, 2021). A site's number counts its element's sites in the structure's order.", "Spin–orbit coupling is left out, which can move the gradients at and beside Ta. In our tests it moved some heavy elements' by next to nothing, and Bi's in Bi₂Se₃ by over half.", "The gradients are those of the magnetic state, whose order, uneven filling of the orbitals or slight distortion can give a site a gradient or an asymmetry that the structure's symmetry forbids. Where it makes a site's atoms differ, the largest is given. An NQR line leaves out the hyperfine field of that order, which would split it.", "The remaining notes are on the crystal's structure and ground state.", "r²SCAN can give a metal moments that are too large, or that the real one lacks, and can choose the wrong order.", "r²SCAN's large moments on Mn made several metals' volumes over 5% too large in our tests."], "structure": {"cell": {"a": 3.059, "c": 12.466}, "sites": [["Ta", "1a", 0, 0, 0], ["Ta", "2g", 0, 0, 0.2432], ["Mn", "2h", 0.5, 0.5, 0.1227], ["Mn", "2h", 0.5, 0.5, 0.3764], ["Al", "1b", 0, 0, 0.5]], "relaxed_in": "r²SCAN", "starting_structure": "a calculated one from the Alexandria database"}, "values": {"sites": {"Ta1": {"Vzz_1e21_V_per_m2": -3.68, "asymmetry": 0.0, "isotope": "181Ta", "quadrupole_coupling_size_MHz": 282, "highest_NQR_line_MHz": 60.5}, "Ta2": {"Vzz_1e21_V_per_m2": 5.8, "asymmetry": 0.0, "isotope": "181Ta", "quadrupole_coupling_size_MHz": 444, "highest_NQR_line_MHz": 95.2}, "Mn1": {"Vzz_1e21_V_per_m2": -0.31, "asymmetry": 0.0, "isotope": "55Mn", "quadrupole_coupling_size_MHz": 2.44, "highest_NQR_line_MHz": 0.733}, "Mn2": {"Vzz_1e21_V_per_m2": -0.74, "asymmetry": 0.0, "isotope": "55Mn", "quadrupole_coupling_size_MHz": 5.87, "highest_NQR_line_MHz": 1.76}, "Al": {"Vzz_1e21_V_per_m2": -0.79, "asymmetry": 0.0, "Vzz_axis": "along c", "isotope": "27Al", "quadrupole_coupling_size_MHz": 2.81, "highest_NQR_line_MHz": 0.844}}}, "ground_state": {"method": "r²SCAN", "program": "dft", "energy_above_hull_meV_per_atom": 68, "magnetic_order": "ferromagnetic"}, "notes_on_the_results": {"notes": ["By Löwdin's projections, Al's p orbital along the axis of Vzz holds 1.01 electrons, and the two across it 0.87 each on average. These counts move charge from anions to cations, so they compare only between sites with like neighbours, and to about 0.03 electron. In our tests an imbalance of under 0.2 electron followed the gradient poorly.", "At Ta1, Ta2, Mn1 and Mn2, a coarser mesh of k-points may change the gradient by up to a quarter, or by 0.04 × 10²¹ V/m² where it is small."]}, "run_times": {"this_property": ["r²SCAN single point with electric field gradients, 2 runs (8 atoms, spin-polarised): 22 s (1,734 k-points) and 42 s (3,528 k-points) on 16 vCPUs (AMD EPYC).", "r²SCAN single point (8 atoms, 768 k-points, spin-polarised): 66 s on 4 vCPUs (AMD EPYC).", "Together these used 21 vCPU-minutes."]}}